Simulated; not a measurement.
{"formula": "Sr8ZnSn2", "space_group": "C2/m", "property": "Mössbauer parameters", "of": {"nucleus": "119Sn"}, "method": {"name": "r²SCAN", "program": "dft", "known_error": "These runs use the DFT code's usual PAW data, as the ground state did."}, "notes": ["The parameters are for atoms at rest. Velocities are for the γ ray of 23.87 keV. The splitting has the sign of eQVzz, for the excited level's tabulated quadrupole moment Q of −132 mb (Stone, IAEA, INDC(NDS)-0833, 2021).", "The hyperfine field rests on the calculated magnetic order, leaves out its orbital and dipolar parts, and isn't given as a value. At Sb in Pd₂MnSb it was 15% too large (Phys. Rev. C 13, OSTI 7362589).", "The isomer shift is against CaSnO₃ or SnO₂, from the density at the nucleus by a straight line that is fitted to the measured shifts of 27 sites. How well it ranks similar crystals hasn't been tested.", "Spin–orbit coupling is left out, which can move the gradients at and beside Sn. In our tests it moved some heavy elements' by next to nothing, and Bi's in Bi₂Se₃ by over half.", "The gradients are those of the magnetic state, whose order, uneven filling of the orbitals or slight distortion can give a site a gradient or an asymmetry that the structure's symmetry forbids.", "Where the asymmetry is near 1, the signs and Vzz's axis say little.", "The remaining notes are on the crystal's structure and ground state.", "r²SCAN can give a metal moments that are too large, or that the real one lacks, and can choose the wrong order."], "values": {"sites": {"Sn": {"isomer_shift_mm_per_s": 1.88, "quadrupole_splitting_mm_per_s": 0.45, "Vzz_1e21_V_per_m2": 4.77, "asymmetry": 0.98, "contact_hyperfine_field_T": null}}}, "structure": {"cell": {"a": 20.976, "b": 5.595, "c": 7.801, "beta": 104.55}, "sites": [["Sr", "4i", 0.0926, 0, 0.4414], ["Sr", "4i", 0.1593, 0, 0.9617], ["Sr", "4i", 0.289, 0, 0.6904], ["Sr", "4i", 0.4679, 0, 0.2049], ["Zn", "2a", 0, 0, 0], ["Sn", "4i", 0.3098, 0, 0.2776]], "relaxed_in": "r²SCAN", "starting_structure": "a calculated one from the Alexandria database"}, "ground_state": {"method": "r²SCAN", "program": "dft", "energy_above_hull_meV_per_atom": null, "magnetic_order": "ferromagnetic"}, "notes_on_the_results": {"notes": ["At Sn the asymmetry is so near 1 that the quadrupole splitting and Vzz have no sign.", "At Sn the calculation gives a contact hyperfine field of +9.4 T, counted as positive along the crystal's net spin moment.", "The remaining notes are on the crystal's structure and ground state.", "We don't give the energy above the hull, which is in doubt."]}, "run_times": {"this_property": ["r²SCAN single point with electric field gradients (11 atoms, 480 k-points, spin-polarised): 3.8 min on 16 vCPUs (Intel Xeon).", "r²SCAN single point with electric field gradients on a coarser k-mesh as a check (11 atoms, 225 k-points, spin-polarised): 64 s on 16 vCPUs (Intel Xeon).", "Together these used 78 vCPU-minutes."]}}